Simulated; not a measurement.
{"formula": "K2SnTa6Br18", "space_group": "R-3", "property": "electric field gradients and quadrupole couplings", "method": {"name": "r²SCAN+rVV10", "program": "dft", "known_error": "In our tests on 74 crystals, 83 quadrupole couplings of various elements lay typically 10% from the measured ones, and within 25% four times in five, though small ones can be far off."}, "notes": ["The gradients are for atoms at rest. Vzz is the tensor's principal value of largest size. A coupling is the size of eQVzz/h, for the isotope's tabulated quadrupole moment Q (Stone, IAEA, INDC(NDS)-0833, 2021). A site's number counts its element's sites in the structure's order.", "Spin–orbit coupling is left out, which can move the gradients at and beside Sn and Ta. In our tests it moved some heavy elements' by next to nothing, and Bi's in Bi₂Se₃ by over half.", "The remaining notes are on the crystal's structure and ground state.", "The gap of a halide in r²SCAN+rVV10 is typically 25 to 35% too narrow, by our tests."], "caution": "Some of these results are doubtful; see the notes after them.", "values": {"sites": {"K": {"Vzz_1e21_V_per_m2": 0.68, "asymmetry": 0.0, "isotope": "39K", "quadrupole_coupling_size_MHz": 0.998, "highest_NQR_line_MHz": 0.499}, "Sn": {"Vzz_1e21_V_per_m2": 0.21, "asymmetry": 0.0}, "Ta": {"Vzz_1e21_V_per_m2": -13.5, "asymmetry": 0.05, "isotope": "181Ta", "quadrupole_coupling_size_MHz": 1038, "highest_NQR_line_MHz": 222}, "Br1": {"Vzz_1e21_V_per_m2": 19.3, "asymmetry": 0.94, "Vzz_axis": "at 32° to its shortest bond (to Ta)", "isotope": "79Br", "quadrupole_coupling_size_MHz": 144, "highest_NQR_line_MHz": 82.1}, "Br2": {"Vzz_1e21_V_per_m2": 23.8, "asymmetry": 0.68, "Vzz_axis": "at 16° to its shortest bond (to Ta)", "isotope": "79Br", "quadrupole_coupling_size_MHz": 178, "highest_NQR_line_MHz": 95.5}, "Br3": {"Vzz_1e21_V_per_m2": -20.7, "asymmetry": 0.94, "Vzz_axis": "at 87° to its shortest bond (to Ta)", "isotope": "79Br", "quadrupole_coupling_size_MHz": 155, "highest_NQR_line_MHz": 88.1}}}, "structure": {"cell": {"a": 9.733, "c": 26.965}, "sites": [["K", "6c", 0, 0, 0.2787], ["Sn", "3a", 0, 0, 0], ["Ta", "18f", 0.0296, 0.1851, 0.5438], ["Br", "18f", 0.0366, 0.2295, 0.39], ["Br", "18f", 0.044, 0.272, 0.9375], ["Br", "18f", 0.0648, 0.2434, 0.1663]], "relaxed_in": "r²SCAN+rVV10", "starting_structure": "a calculated one from the Open Quantum Materials Database"}, "ground_state": {"method": "r²SCAN+rVV10", "program": "dft", "energy_above_hull_meV_per_atom": 0, "magnetic_order": "none"}, "notes_on_the_results": {"notes": ["By Löwdin's projections, Br1's p orbital along the axis of Vzz holds 1.65 electrons, and the two across it 1.81 each on average; Br2's p orbital along the axis of Vzz holds 1.68 electrons, and the two across it 1.91 each on average; Br3's p orbital along the axis of Vzz holds 1.88 electrons, and the two across it 1.68 each on average. These counts move charge from anions to cations, so they compare only between sites with like neighbours, and to about 0.03 electron. In our tests such counts followed large changes of a gradient, but not always those of about 10%.", "Where the asymmetry is near 1, Vzz's sign and axis say little."]}, "run_times": {"this_property": ["r²SCAN+rVV10 single point with electric field gradients (27 atoms, 4×4×4 k-mesh): 17 s on 16 vCPUs (Intel Xeon).", "r²SCAN+rVV10 single point (27 atoms, 4×4×4 k-mesh): 25 s on 16 vCPUs (Intel Xeon).", "Together these used 11 vCPU-minutes."]}}